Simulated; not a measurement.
{"formula": "NbO(AsO4)", "space_group": "P4/n", "property": "point defect", "of": {"defect": "As on Nb's site"}, "method": {"name": "HSE06 supercell at one k-point, with the atoms held where r²SCAN left them after a search in PBEsol, and corrected for its size", "program": "VASP 6.6.1, with our DFT code for the band gap and the permittivities, and pydefect 0.10.1 for the correction"}, "notes": ["Charges from +4 to −2 were calculated, in a supercell of 84 atoms whose images lie 10.1 Å apart. There, at one mean-value k-point, away from Γ, VASP relaxed 27 defect structures with PBEsol, and then, with r²SCAN, the best at each charge that the defect held. A relaxation stops, often at its first step in the second functional, once it is predicted to gain under 4 meV more in the first or 8 meV in the second, and that gain is counted. One that runs out of steps may have up to 50 meV left. The size correction (after Kumagai and Oba) uses a static permittivity of 7.8 to 16.2 by axis.", "VASP then ran HSE06 on six of the defect's structures and on the perfect cell, with the atoms held. Those are the states that were stable in r²SCAN or might become so, and the hybrid hasn't tested any other charge. The valence-band top is the perfect cell's highest level, moved by r²SCAN's step from its k-point to the true top, and the gap of 4.8 eV is HSE06's by our DFT code.", "An electron that might trap itself beside it wasn't sought. This As has no valence electron left to give once the defect's charge is 0, so at +2 the further holes are on the host's atoms. Only the nearest neighbours are listed, so longer bonds may be left out.", "The remaining notes are on the crystal's structure and ground state.", "In a wide-gap oxide of Ti, V, Nb, Ta, Mo or W, the gap in r²SCAN is typically 0 to 15% below the measured edge of absorption, by our tests."], "caution": "Some of these results are doubtful; see the notes after them.", "structure": {"origin_choice": 2, "cell": {"a": 6.569, "c": 4.083}, "sites": [["Nb", "2c", 0.25, 0.25, 0.2932], ["As", "2a", 0.25, 0.75, 0], ["O", "2c", 0.25, 0.25, 0.7257], ["O", "8g", 0.0464, 0.6974, 0.7675]], "relaxed_in": "r²SCAN", "starting_structure": "a calculated one, made by putting other elements into a structure from the Materials Project or the Crystallography Open Database and relaxing it with the learned potential PET-OMat"}, "values": {"host_band_gap_eV": 4.83, "stable_charges": [2, 1, 0, -2], "further_charges_may_be_stable": true, "transition_levels": [{"charges": "+2/+1", "above_valence_band_eV": 1.23, "below_conduction_band_eV": 3.61}, {"charges": "+1/0", "above_valence_band_eV": 1.96, "below_conduction_band_eV": 2.87}, {"charges": "0/-2", "above_valence_band_eV": 3.52, "below_conduction_band_eV": 1.32}]}, "ground_state": {"method": "r²SCAN", "program": "our DFT code", "energy_above_hull_meV_per_atom": 0, "magnetic_order": "none"}, "notes_on_the_results": {"notes": ["A charge of +3 isn't counted, since its last carriers are probably the band's own, which only so small a cell holds near the defect.", "As the Fermi level rises through the gap, the defect's charge seems to go from +3 to +2, then +1, then 0, then −2. (+3/+2) isn't settled, and came out 0.01 eV above the valence-band top and 4.83 eV below the conduction-band bottom. (+2/+1) lies 1.23 eV above the valence-band top and 3.61 eV below the conduction-band bottom. (+1/0) lies 1.96 eV above the valence-band top and 2.87 eV below the conduction-band bottom. (0/−2) lies 3.52 eV above the valence-band top and 1.32 eV below the conduction-band bottom. It takes more than one electron at once, but there the charge −1 lies 0.07 eV higher, so near that a negative U isn't shown.", "Counting from the valence-band top, the study from r²SCAN's energies, in the same gap, has (+2/+1) at 1.02 eV; (+1/0) at 1.84 eV; (0/−2) at 3.48 eV.", "At a charge of 0, it has 5 O at 1.69 to 1.90 Å, where Nb had 5 O at 1.77 to 1.99 Å. At a charge of +1, with one unpaired electron and 88% of the atoms' spin on one O, it has 6 O at 1.81 to 1.88 Å, where Nb had 5 O at 1.77 to 1.99 Å, and lies 0.4 Å off the site. At a charge of −2, it has 5 O at 1.75 to 2.15 Å, where Nb had 5 O at 1.77 to 1.99 Å. At a charge of +2, it has 5 O at 1.67 to 1.88 Å, where Nb had 5 O at 1.77 to 1.99 Å (of which 1 O is now 2.57 Å away), and lies 0.7 Å off the site, and one O atom has moved 1.8 Å off its site, and two O have formed a bond of 1.45 Å. At a charge of +3, with one unpaired electron and 70% of the atoms' spin on three O, it has 5 O at 1.66 to 1.87 Å, where Nb had 5 O at 1.77 to 1.99 Å (of which 1 O is now 2.60 Å away), and lies 0.8 Å off the site, and one O atom has moved 1.9 Å off its site, and two O have formed a bond of 1.42 Å.", "At a charge of +3, HSE06 leaves a force of 2.0 eV/Å, net of any in the perfect cell, on an atom, so that state might gain up to some tenths of an eV by relaxing.", "That near the valence-band top, and at so high a charge, (+3/+2) may not lie in the gap at all, given the error of the correction for the cell's size.", "In the study in r²SCAN, but for the move of the valence-band top to HSE06's, the last hole at a charge of +2 is bound hardly more deeply, if at all, than one that traps itself in the perfect crystal, which gains 0.60 eV with its self-interaction avoided. So it may belong or pass to the host, and that charge may not be stable. In such a compound of Nb, HSE06's gap may be too wide as well as too narrow, and the levels' depths err with it."], "on_the_method": {"known_error": "This sort of defect wasn't checked systematically, but donors' levels deeper than 0.1 eV were 0.3 eV from measured ones on average, and anion vacancies' 0.5 eV."}}, "run_times": {"this_property": ["Our DFT code, r²SCAN single point (14 atoms, 48 k-points): 6 s on 4 vCPUs (AMD EPYC).", "Our DFT code, HSE06 single point with band energies (14 atoms, 45 k-points, bands at 2 k-points): 24 s on 16 vCPUs (Intel Xeon).", "Our DFT code, r²SCAN single point with band energies (14 atoms, 128 k-points, bands at 4 k-points): 11 s on 4 vCPUs (Intel Xeon).", "Our DFT code, r²SCAN DFPT Γ-point phonons, permittivity and Born charges with their ground state (14 atoms, 48 k-points, further k-points of its own for the field's response): 87 s on 4 vCPUs (AMD EPYC).", "pydefect, finite-size charge corrections, 33 runs: 1 to 4 s each on 4 vCPUs, summing to 72 s.", "Its runs, timed or not, include those on the perfect crystal, and the semilocal search for the defect's structures."]}}